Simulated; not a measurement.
{"material": "amorphous Hf₄₄Y₃₁Al₂₅ oxide", "family": "amorphous high-κ oxides", "design": {"base": "Hf", "second": "Y", "second_percent": 31, "third": "Al", "third_percent": 25, "fourth": null, "fourth_percent": 0, "nitrogen": 0}, "nominal_atomic_percent": {"Al": 9.19, "Hf": 16.18, "O": 63.24, "Y": 11.4}, "method": "One cell of this glass, which learned potentials quenched from the melt and DFT then relaxed. One cell's values scatter about the glass's. Springs kept the hot anions from pairing. So fast a quench leaves more disorder than a real glass has, and the composition may really crystallise or unmix. VASP then calculated the cells in r²SCAN+rVV10 at one k-point, without spin. A cell counts as relaxed if no force is over 0.15 eV/Å. A learned potential proposes how the ions follow a strain or a field, and directions in which it slides are pinned. That can leave one cell's modulus a fifth too high. The moduli are Voigt's averages, an upper bound. Neighbours are counted within 1.32 times the cation's usual distance to its three nearest anions, and their means are over the cations. The mean bond length averages each kind of bond's median. The formation energy is from the elements' crystals and molecules, whose runs had their own cutoff and k-meshes, with no correction. The electrons' responses are plain r²SCAN's. The spectrum is of independent electrons on a finer mesh, with the empty bands raised by HSE06's shift. Tauc's line is fitted where α is 30,000 to 200,000 per cm, and no gap is given where it ends well below the cells' lowest transitions. The index is at 633 nm, from ε∞ in a finite field, with that spectrum's dispersion.", "check_against_measurements": {"summary": "Against measurements on dense films and bulk glasses of oxides and oxynitrides, this method's mean error, and its root-mean-square error in a change, were: density 1% low and 5% (45 cases); Young's modulus 18% low and 21% (29 cases); index 1% high and 3% (34 cases); dielectric constant κ 3% low and 37% (76 cases); Tauc gap 13% low and 23% (31 cases, and 1 with no value). Over amorphous materials of all sorts, they were 1% high and 2% for 50 bond lengths, and 1% high and 13% for 53 coordination numbers. No formation energy or thermal conductivity was compared.", "properties": {"density": {"bar": "met", "least_change_taken_as_resolved": "12%"}, "Young's modulus": {"bar": "missed, with an error in a change of 21% (23% among films), against a bar of 11% and 64% for predicting no change", "least_change_taken_as_resolved": "26%"}, "refractive index": {"bar": "missed, with an error in a change of 4.1% among films, against a bar of 3.5% and 19% for predicting no change", "least_change_taken_as_resolved": "7%"}, "dielectric constant κ": {"bar": "missed, with an error in a change of 37% (45% among films), against a bar of 15% and 90% for predicting no change", "least_change_taken_as_resolved": "57%"}, "Tauc gap": {"bar": "missed, with an error in a change of 23%, against a bar of 9% and 39% for predicting no change", "least_change_taken_as_resolved": "26%"}, "mean bond length": {"bar": "missed, with an error in a change of 2.7% among films, against a bar of 2% and 22% for predicting no change", "least_change_taken_as_resolved": "4%"}, "mean coordination number": {"bar": "missed, with an error in a change of 13% (15% among films), against a bar of 10% and 69% for predicting no change", "least_change_taken_as_resolved": "17%"}}}, "atoms_in_the_cell": {"Al": 9, "Hf": 16, "O": 62, "Y": 11}, "density_g_per_cm3": 6.78, "youngs_modulus_gpa": 138.234, "mean_coordination": 5.833, "mean_bond_length_angstrom": 2.113, "formation_energy_ev_per_atom": -3.664, "static_dielectric_constant": 17.975, "refractive_index": 1.961, "tauc_gap_ev": 5.652, "bulk_modulus_gpa": 129.064, "shear_modulus_gpa": 52.302, "electronic_dielectric_constant": 3.748, "hse06_gap_between_levels_at_gamma_ev": 5.52, "failures": [], "structure_from_the_learned_potential": {"cubic_cell_side_angstrom": 10.757, "positions_angstrom": {"Al": [[3.386, 6.685, 9.41], [9.764, 1.016, 3.721], [10.282, 9.185, 1.951], [7.752, 8.343, 4.226], [4.189, 7.919, 6.763], [3.589, 5.474, 1.225], [5.65, 7.534, 0.844], [10.124, 0.642, 0.523], [0.905, 6.466, 0.416]], "Hf": [[10.076, 0.854, 7.291], [2.472, 10.235, 1.829], [1.003, 6.947, 3.435], [8.031, 8.623, 10.302], [1.085, 9.546, 5.371], [6.617, 5.466, 5.587], [1.857, 1.421, 9.591], [7.966, 2.897, 2.409], [9.709, 4.068, 7.165], [2.129, 2.538, 5.96], [4.174, 0.163, 5.275], [0.837, 9.176, 9.365], [4.83, 3.406, 7.678], [6.934, 9.37, 7.316], [4.589, 2.63, 0.236], [9.687, 3.606, 10.427]], "O": [[2.977, 1.129, 0.775], [0.104, 5.718, 7.677], [5.785, 5.24, 7.575], [3.64, 8.955, 1.023], [0.509, 2.169, 0.275], [9.865, 8.147, 9.421], [9.155, 2.339, 6.096], [6.04, 10.53, 5.951], [1.243, 9.023, 3.242], [1.799, 7.372, 9.945], [6.431, 2.209, 7.616], [0.582, 3.876, 5.938], [5.262, 7.084, 5.625], [3.59, 3.795, 1.701], [4.972, 9.041, 7.81], [7.553, 7.62, 8.437], [8.693, 1.845, 0.463], [4.932, 7.393, 9.986], [6.281, 9.153, 0.836], [9.061, 9.867, 0.709], [10.55, 0.245, 2.338], [3.083, 4.096, 6.855], [9.16, 8.448, 3.179], [2.691, 6.403, 4.294], [0.365, 9.518, 7.302], [7.351, 6.895, 0.516], [3.511, 2.504, 9.23], [3.248, 8.944, 5.623], [6.293, 9.059, 3.594], [2.559, 10.33, 9.215], [8.483, 4.376, 1.136], [7.972, 1.016, 3.456], [9.974, 2.665, 3.085], [4.862, 6.457, 1.99], [10.562, 7.401, 1.444], [0.867, 9.712, 0.612], [8.798, 4.812, 9.087], [10.613, 5.36, 3.267], [3.893, 10.178, 3.302], [3.584, 5.204, 10.268], [5.935, 3.538, 9.802], [0.376, 4.815, 0.283], [8.251, 0.176, 7.473], [6.012, 2.531, 1.856], [8.425, 5.412, 6.406], [10.291, 0.141, 5.187], [5.563, 0.894, 10.709], [5.547, 3.745, 5.614], [2.506, 3.054, 4.02], [5.285, 1.384, 4.089], [0.472, 7.525, 5.393], [3.981, 1.736, 6.516], [3.138, 6.916, 7.698], [1.192, 1.752, 7.667], [7.357, 6.62, 4.005], [8.143, 8.503, 5.927], [2.115, 0.525, 5.217], [7.235, 4.02, 3.847], [2.07, 6.161, 1.745], [6.957, 9.999, 9.303], [10.603, 0.267, 9.439], [9.517, 2.499, 8.614]], "Y": [[1.792, 5.742, 6.336], [1.071, 3.644, 2.418], [9.539, 7.358, 7.282], [6.826, 5.594, 9.386], [4.681, 9.776, 9.909], [4.385, 7.906, 3.737], [7.053, 1.756, 5.613], [4.724, 3.356, 3.591], [7.344, 1.455, 9.365], [6.099, 0.078, 2.342], [8.733, 6.198, 2.377]]}}, "structure_relaxed_by_dft": {"cubic_cell_side_angstrom": 10.747, "positions_angstrom": {"Al": [[3.386, 6.683, 9.391], [9.748, 1.015, 3.725], [10.267, 9.183, 1.942], [7.746, 8.342, 4.221], [4.179, 7.908, 6.749], [3.577, 5.473, 1.22], [5.639, 7.53, 0.837], [10.118, 0.645, 0.528], [0.9, 6.47, 0.411]], "Hf": [[10.074, 0.844, 7.287], [2.477, 10.21, 1.824], [0.989, 6.953, 3.424], [8.017, 8.612, 10.282], [1.096, 9.536, 5.363], [6.617, 5.458, 5.57], [1.856, 1.416, 9.59], [7.953, 2.896, 2.408], [9.698, 4.06, 7.163], [2.129, 2.528, 5.966], [4.173, 0.159, 5.278], [0.837, 9.169, 9.351], [4.828, 3.398, 7.679], [6.928, 9.361, 7.304], [4.582, 2.633, 0.24], [9.681, 3.607, 10.423]], "O": [[2.989, 1.126, 0.781], [0.113, 5.701, 7.675], [5.791, 5.233, 7.557], [3.651, 8.927, 1.026], [0.513, 2.167, 0.289], [9.862, 8.133, 9.413], [9.138, 2.336, 6.097], [6.046, 10.518, 5.93], [1.247, 9.027, 3.239], [1.805, 7.376, 9.938], [6.408, 2.164, 7.621], [0.584, 3.854, 5.937], [5.256, 7.081, 5.614], [3.578, 3.796, 1.7], [4.958, 9.041, 7.789], [7.548, 7.62, 8.431], [8.687, 1.85, 0.478], [4.94, 7.384, 9.958], [6.274, 9.147, 0.825], [9.051, 9.865, 0.697], [10.525, 0.247, 2.339], [3.091, 4.089, 6.848], [9.161, 8.445, 3.181], [2.69, 6.399, 4.279], [0.382, 9.516, 7.299], [7.348, 6.893, 0.517], [3.505, 2.502, 9.223], [3.231, 8.937, 5.618], [6.288, 9.054, 3.582], [2.558, 10.319, 9.215], [8.471, 4.373, 1.133], [7.957, 1.018, 3.455], [9.953, 2.666, 3.09], [4.861, 6.443, 1.979], [10.55, 7.4, 1.445], [0.864, 9.704, 0.615], [8.783, 4.797, 9.075], [10.595, 5.361, 3.271], [3.88, 10.163, 3.303], [3.577, 5.2, 10.252], [5.928, 3.535, 9.787], [0.377, 4.819, 0.28], [8.258, 0.159, 7.476], [5.996, 2.539, 1.859], [8.422, 5.408, 6.398], [10.287, 0.146, 5.186], [5.568, 0.9, 10.706], [5.56, 3.718, 5.62], [2.503, 3.053, 4.022], [5.265, 1.381, 4.084], [0.47, 7.519, 5.387], [3.984, 1.721, 6.53], [3.13, 6.902, 7.681], [1.199, 1.741, 7.67], [7.35, 6.623, 4.002], [8.137, 8.493, 5.919], [2.115, 0.531, 5.215], [7.218, 4.035, 3.838], [2.066, 6.171, 1.742], [6.941, 9.992, 9.29], [10.597, 0.268, 9.441], [9.526, 2.493, 8.61]], "Y": [[1.793, 5.722, 6.312], [1.065, 3.647, 2.431], [9.541, 7.344, 7.269], [6.812, 5.592, 9.38], [4.682, 9.779, 9.895], [4.381, 7.901, 3.713], [7.035, 1.761, 5.606], [4.713, 3.359, 3.595], [7.347, 1.451, 9.363], [6.084, 0.084, 2.334], [8.712, 6.192, 2.366]]}}, "run_times": ["melt and quench on the learned potential PET-MAD-S 1.6 (with VASP's single points, to correct its pressure), 6 runs (98 to 103 atoms): 6,679 to 9,343 s each on 4 vCPUs (AMD EPYC).", "r²SCAN+rVV10 relaxation in VASP, 6 runs (98 to 103 atoms): 365 to 808 s each on 16 vCPUs (AMD EPYC, Intel Xeon).", "r²SCAN response to a field in VASP, 4 runs (98 atoms): 866 to 1,777 s each on 16 vCPUs (AMD EPYC, Intel Xeon).", "r²SCAN+rVV10 force constants in VASP, 4 runs (98 atoms): 633 to 809 s each on 16 vCPUs (AMD EPYC).", "r²SCAN+rVV10 elastic constants in VASP, 6 runs (98 to 103 atoms): 913 to 1,233 s each on 16 vCPUs (AMD EPYC, Intel Xeon).", "HSE06 levels in VASP, 4 runs (98 atoms): 189 to 219 s each on 16 vCPUs (AMD EPYC, Intel Xeon).", "r²SCAN optical spectrum in VASP, 4 runs (98 atoms): 614 to 859 s each on 16 vCPUs (AMD EPYC)."]}